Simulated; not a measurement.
{"formula": "ZnS", "space_group": "P6_3mc", "property": "point defect", "of": {"defect": "interstitial H"}, "method": {"name": "r²SCAN supercell at one k-point, searched from several starting structures in PBEsol, corrected for its size, and set against HSE06's band edges, with the energies of the states that are stable or nearly so from a larger supercell of 112 atoms", "program": "VASP 6.6.1, with our DFT code for the band edges and the permittivity, and pydefect 0.10.1 for the correction", "known_error": "Hydrogen's levels were 0.07 eV from measured ones on average in eight semiconductors, though in wide gaps it came out deep where a shallow state is also seen; formation energies were 0.5 eV off for Schottky and Frenkel pairs, nearly all in halides, and a like calculation of neutral oxygen vacancies was 0.8 eV off; those tests had no larger supercell."}, "notes": ["Charges from +1 to −1 were calculated, in a supercell of 56 atoms whose images lie 10.1 Å apart. There, at one mean-value k-point, away from Γ, VASP relaxed 21 defect structures with PBEsol, and then, with r²SCAN, the best at each charge that the defect held. A relaxation stops, often at its first step in the second functional, once it is predicted to gain under 4 meV more in the first or 8 meV in the second, and that gain is counted. One that runs out of steps may have up to 50 meV left. The size correction (after Kumagai and Oba) uses a static permittivity of 8.4 to 8.6 by axis.", "H₂ is taken as no richer than at 1000 K and 1 bar, and all else is at 0 K. Steam and hydrogen's other gaseous compounds are counted only as solids at 0 K, so in a crystal that hydrogen reduces easily the true formation energy is higher.", "Only its likeliest places were calculated, so a lower one may have been missed. Only the nearest neighbours are listed, so longer bonds may be left out. HSE06 often makes so wide a gap too narrow, by a few tenths of an eV or, in the widest, by over 2 eV, so levels may lie further from one edge or both than is given, and one just inside the true gap may be missed. The edges' error also passes into the formation energies of charged states, and of those with a shallow or localised carrier.", "The remaining notes are on the crystal's structure and ground state.", "The gap in r²SCAN is typically 20 to 30% too narrow, by our tests."], "caution": "Some of these results are doubtful; see the notes after them.", "structure": {"cell": {"a": 3.809, "c": 12.466}, "sites": [["Zn", "2a", 0, 0, 0], ["Zn", "2b", "1/3", "2/3", 0.2499], ["S", "2a", 0, 0, 0.1871], ["S", "2b", "1/3", "2/3", 0.4375]], "relaxed_in": "r²SCAN", "starting_structure": "a measured one from the Crystallography Open Database"}, "values": {"host_band_gap_eV": 3.4, "stable_charges": [1, -1], "transition_levels": [{"charges": "+1/-1", "above_valence_band_eV": 2.16, "below_conduction_band_eV": 1.24}], "formation_energy_with_fermi_level_at_valence_band_top_eV": {"+1": 0.37, "-1": 4.7}, "formation_energy_with_fermi_level_in_mid_gap_eV": 2.08, "growth_for_these_energies": {"favours_the_defect": "most", "chemical_potentials_from_elements_at_0_K_eV": {"H": -0.71}, "in_equilibrium_with": ["H₂ gas at 1000 K and 1 bar"]}}, "ground_state": {"method": "r²SCAN", "program": "our DFT code", "energy_above_hull_meV_per_atom": 0, "magnetic_order": "none"}, "notes_on_the_results": {"notes": ["Aligned by the mean electrostatic potential, HSE06's valence-band top lies 0.46 eV below r²SCAN's, and its conduction-band bottom 0.20 eV above r²SCAN's, whose gap is 2.74 eV with the supercell's settings. Unless it is said below, a deep level stays put while those edges move, so its depth changes by that edge's shift.", "With r²SCAN, VASP also relaxed the states that are stable or nearly so in a larger supercell, of 112 atoms whose images lie 13.2 Å apart, and corrected them likewise. That changed their energies by +0.01 eV at +1, 0.00 eV at 0, −0.05 eV at 0 with the electron trapped and −0.01 eV at −1. The results include those changes, while the structures, the relaxation that follows a capture and any other state's energy are the first cell's. Counting from the valence-band top, the first cell alone gave (+1/−1) at 2.17 eV.", "The level (+1/−1) takes more than one electron at once (negative U), and there the charge 0 lies 0.32 eV higher with its electron self-trapped (and its self-interaction taken out).", "At a charge of +1, it has 1 S at 1.35 Å, and one Zn atom has moved 0.9 Å away from it. At a charge of −1, it has 2 Zn at 1.77 Å.", "The following capture's numbers are only for information, and aren't settled, since one of its two states is never stable. At a charge of 0 the defect can capture a hole from the valence-band top, which frees 2.49 eV. The atoms then move, by 4.5 amu^½ Å in mass-weighted distance, and give 1.20 eV to phonons, so the emission peaks at 1.28 eV. Of that relaxation, 0.12 eV is the correction for the cell's size, mostly for the ions' polarisation beyond it. The motion and its forces are only those within the cell. By the forces that set off that motion, the phonons' mean energy is 150 meV, and so the Huang–Rhys factor is 8.0. That makes the band 1.00 eV wide at half its height in the cold, and 1.00 eV at 300 K. The two states' parabolas cross 0.34 eV up, which is the classical barrier to capture without light. Any error in HSE06's gap passes into these energies. This capture is at the level (+1/0), 2.49 eV above the valence-band top and 0.92 eV below the conduction-band bottom. That isn't among the levels above, since the state at a charge of 0 misses being stable by 0.32 eV where it comes nearest. In that state the electron traps itself. 34% of its orbital is on one S, with 23% on one Zn and 14% on one H nearby. The S's bond to H, of 1.35 Å, lengthens by 0.29 Å, and its 3 bonds to Zn, of 2.40 Å, shorten by 0.09 Å. The S moves 0.25 Å relative to those neighbours. Of the atoms that hold it, one H and one Zn close from 2.18 to 1.64 Å.", "With the Fermi level at the valence-band top, the formation energy is 2.86 eV at a charge of 0. By these runs that charge is never stable.", "Another form of this crystal is 1 meV per atom lower, so this one may be unstable to a distortion that this supercell can't hold."]}, "run_times": {"this_property": ["Our DFT code, r²SCAN single point (8 atoms, 72 k-points): 7 s on 4 vCPUs (AMD EPYC).", "Our DFT code, HSE06 single point (8 atoms, 72 k-points): 16 s on 16 vCPUs (AMD EPYC).", "Our DFT code, r²SCAN single point with band energies (8 atoms, 192 k-points, bands at 4 k-points): 6 s on 4 vCPUs (AMD EPYC).", "Our DFT code, r²SCAN DFPT Γ-point phonons, permittivity and Born charges with their ground state (8 atoms, 147 k-points, further k-points of its own for the field's response): 23 s on 16 vCPUs (AMD EPYC).", "pydefect, finite-size charge corrections, 28 runs: 2 to 3 s each on 4 vCPUs, summing to 69 s.", "Its runs, timed or not, include those on the perfect crystal, and any on an element, but not those behind its hull of competing phases."]}}